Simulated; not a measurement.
{"formula": "Zn3In2Se6", "space_group": "R3", "property": "large polarons", "method": {"name": "r²SCAN+rVV10, by Fröhlich's model and Feynman's solution of it, from the band masses, the Born charges and the vibrations at Γ, with the response to a field in r²SCAN", "program": "dft", "known_error": "In our tests on six simple semiconductors and halides, the electrons' coupling lay within 20% of the value that follows from measurements in five (listed by Devreese, arXiv:cond-mat/0004497) and was half of it in CuCl (whose measured phonon we took from memory), and holes, edges of d or f bands and compounds of Pb, Bi or Po weren't tested."}, "notes": ["Spin–orbit coupling is left out. Where an edge is made of the levels of In or Se, other than s levels, it can change that carrier's mass severalfold, and the other values change with the mass.", "Masses are in electron masses, at the polar phonons' energy from each band edge, and α is the Fröhlich coupling. The model leaves out short-range forces, which can trap a carrier whatever its α.", "The remaining notes are on the crystal's structure and ground state.", "The gap in r²SCAN+rVV10 is typically 20 to 30% too narrow, by our tests."], "caution": "Some of these results are doubtful; see the notes after them.", "structure": {"cell": {"a": 6.956, "c": 19.848}, "sites": [["Zn", "9b", 0.0016, 0.3139, 0], ["In", "3a", 0, 0, 0.1632], ["In", "3a", 0, 0, 0.4964], ["Se", "3a", 0, 0, 0.2957], ["Se", "3a", 0, 0, 0.6279], ["Se", "3a", 0, 0, 0.9503], ["Se", "9b", 0.0363, 0.3699, 0.456]], "relaxed_in": "r²SCAN+rVV10", "starting_structure": "a calculated one, made by putting other elements into a structure from the Materials Project or the Crystallography Open Database and relaxing it with the learned potential PET-OMat"}, "values": {"electron_frohlich_coupling": 0.451, "electron_polaron_binding_meV": 11, "electron_polaron_mass_m_e": 0.15, "hole_frohlich_coupling": 1.05, "hole_polaron_binding_meV": 27, "hole_polaron_mass_m_e": 0.81, "mean_longitudinal_polar_phonon_meV": 25}, "ground_state": {"method": "r²SCAN+rVV10", "program": "dft", "energy_above_hull_meV_per_atom": 19, "magnetic_order": "none"}, "notes_on_the_results": {"notes": ["ε∞ is 6.70 and ε₀ is 10.2, and 1/ε∞ − 1/ε₀, as a mean over directions, is 0.0509. The longitudinal polar modes that screen most lie between 12 and 31 meV.", "Electrons, at Γ: the conductivity mass is 0.14, and α uses ⟨√m⟩² = 0.14. Summed over the polar modes, α is 0.45, and with a mean phonon of 25 meV the length √(ħ/2mω) is 33.0 Å. The polaron is bound by 11.4 meV, and its mass is 0.15.", "Holes, at Γ: the conductivity mass is 0.59, and α uses ⟨√m⟩² = 0.83. Summed over the polar modes, α is 1.05, and with a mean phonon of 26 meV the length √(ħ/2mω) is 13.4 Å. The polaron is bound by 27.3 meV, and its mass is 0.81. With the band's anisotropy, the coupling adds to the polaron's mass, to first order, as α = 1.73 would in a round band. By direction and band, the masses run from about 0.12 to 2.5 or more, so one mass stands for them only roughly.", "Each band within 0.12 eV of an edge is calculated out to 0.4 Å⁻¹ from it, and interpolated smoothly between the calculated directions. The conductivity mass is from the carriers' mean squared speed in those bands, by Boltzmann's weights. Their kT is set to two fifths of the phonons' energy, so that a parabolic band's current would be carried at that energy.", "For the coupling and the range of masses, a band is taken as a parabola in each direction, which understates α and the polaron's mass where it flattens further out. Where it doesn't reach the phonons' energy, the parabola is fitted where it comes nearest to that, and is rough. In the coupling, a split-off band counts by its Boltzmann factor at 300 K, or is left out if it's over 0.04 eV away and flat in some direction. A polaron's mass is the conductivity mass times the factor that Feynman's whole solution gives for the ellipsoid that best fits its band.", "With so narrow a calculated gap, ε∞ and a light band's mass can be far off, and the polarons' values with them."]}, "run_times": {"this_property": ["r²SCAN+rVV10 finite-difference Γ-point phonons with their ground state (11 atoms, 98 k-points): 2.8 min on 16 vCPUs (AMD EPYC).", "r²SCAN DFPT permittivity and Born charges with their ground state (11 atoms, 98 k-points, further k-points of its own for the field's response): 61 s on 16 vCPUs (AMD EPYC).", "r²SCAN+rVV10 single point with band energies (11 atoms, 50 k-points, bands at 77 k-points): 16 s on 16 vCPUs (AMD EPYC).", "Together these used 66 vCPU-minutes."]}}